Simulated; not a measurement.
{"formula": "CrTeSe", "space_group": "P3m1", "property": "magnetic ground state among collinear orders", "method": {"name": "r²SCAN+rVV10", "program": "dft", "known_error": "On metals of V to Ni other than oxides and halides in our tests, it told rightly whether a magnet has a net moment or is an antiferromagnet in 82 of 96, made strong magnets' net moments 14% too large on average, and gave moments to 13 of 22 that have no magnetic order. Its competing phases and elements may have used any of our builds. Put on one zero, their energies agreed within 0.13 meV per atom in nine of ten, but about one magnetic run in fifty ended in another state."}, "notes": ["The moments are spins alone, and a site's is that within a sphere whose radius is about 0.4 of its atom's shortest bond.", "The values with spin–orbit coupling rest on a further run, with no atom moved and the spins started along c. All the others leave it out.", "The polarisation is averaged over about 0.1 eV.", "Moments that are too large can reverse the polarisation's sign, as they do in iron.", "In our tests, without rVV10, r²SCAN made most magnetic metals' net moments too large, a few by over half. A weak moment can be several times too large, and even a large one may not be real.", "Without a U, r²SCAN+rVV10 can turn an insulating sulfide or selenide with moments into a metal, as r²SCAN did GaV₄S₈ in our tests, though most such metals had no gap in HSE06 either.", "r²SCAN's large moments on Cr made several metals' volumes over 5% too large in our tests."], "caution": "Some of these results are doubtful; see the notes after them.", "values": {"magnetic_order": "ferromagnetic", "kind_of_order_is_decided_in_this_method": true, "net_moment_μB_per_formula_unit": 2.48, "magnetisation_T": 0.41, "site_moments_μB": {"Cr": 2.75, "Te": -0.2, "Se": -0.18}, "spin_polarisation_at_fermi_level_percent": 37, "with_spin_orbit": {"sizes_of_spin_moments_μB": {"Cr": 2.75, "Te": 0.2, "Se": 0.19}, "net_spin_moment_μB_per_formula_unit": 2.48}, "without_it_on_the_same_k_points": {"sizes_of_spin_moments_μB": {"Cr": 2.75, "Te": 0.2, "Se": 0.19}, "net_spin_moment_μB_per_formula_unit": 2.46}, "list_of_orders": [{"order": "parallel spins", "energy_meV_per_magnetic_atom": 0}, {"order": "spins opposed in none of the Cr–Cr pairs at 3.62 Å, all at 6.17 Å and none at 6.26 Å", "energy_meV_per_magnetic_atom": 8.4}, {"order": "spins opposed in 1/3 of the Cr–Cr pairs at 3.62 Å, none at 6.17 Å and 2/3 at 6.26 Å", "energy_meV_per_magnetic_atom": 53}, {"order": "spins opposed in 2/3 of the Cr–Cr pairs at 3.62 Å, none at 6.17 Å and 1/3 at 6.26 Å", "energy_meV_per_magnetic_atom": 68}]}, "structure": {"cell": {"a": 3.62, "c": 6.16}, "sites": [["Cr", "1a", 0, 0, 0], ["Te", "1b", "1/3", "2/3", 0.2867], ["Se", "1c", "2/3", "1/3", 0.7874]], "relaxed_in": "r²SCAN+rVV10", "starting_structure": "a calculated one, made by putting other elements into a structure from the Materials Project or the Crystallography Open Database and relaxing it with the learned potential PET-OMat"}, "ground_state": {"method": "r²SCAN+rVV10", "program": "dft", "energy_above_hull_meV_per_atom": 75}, "notes_on_the_results": {"notes": ["By their coarse meshes of k-points, the list's energies can be several meV off.", "This is the lowest state found from eight collinear starts. The list's distances and energies, per Cr, are from rougher runs with fewer k-points, on the structure relaxed from parallel spins. With the two compared states relaxed and with the full k-points, the best other state lies 11.2 meV per Cr higher. The list leaves out further states, from +69 up."]}}